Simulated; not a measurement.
{"fragment": "cyclo[CH2CH2CH2CH2CH2CH2]", "formula": "C6H12", "face": "tetragonal MoSi₂(110)", "about": "Part of a network of reactions for the thermal atomic layer deposition of MoSi2 on itself. The slab was cut from the crystal at rev-vdW-DF2's lattice (a = 3.215, c = 7.867 Å), and is 6.8 Å thick, with its lowest 50% of atoms held and Mo and Si outermost. In rev-vdW-DF2 its surface energy is 8% above that of the lowest face that was tried, (112), at chemical potentials midway between those of the film's equilibria with its two neighbouring solids. In rev-vdW-DF2's tests of this slab with Cl, CO and an adatom, a finer k-mesh than the energies' moved an energy of adsorption by up to 0.005 eV (0.2%), a wider cell (where the site was the same) by 0.007 eV (0.3%), and more held layers by 0.04 eV (2.1%), where the percentages are of those energies' mean size. The film is taken to be this form of the crystal, though it may grow in another, or be amorphous.", "method": "Plane-wave PAW DFT. rev-vdW-DF2 made the structures and vibrations, from starts that learned potentials proposed, and r²SCAN+rVV10, optB88-vdW and RPBE are single points on those structures. optB88-vdW is close kin to rev-vdW-DF2, so their agreement shows little, and RPBE has no dispersion, so it binds large fragments too weakly. A star marks what is adsorbed. Each fragment is alone in its cell on a clean face, where a film that grows is crowded and rough. Energies are electronic, with no zero-point energy unless they say so. The slab is Mo28Si56, with its lowest 42 atoms held, in a cell of 1.25 nm² by 27.5 Å, with a dipole correction. Its k-mesh is 2×2 shifted for structures and 3×3 for energies, which are extrapolated from a Gaussian smearing of 0.2 eV. Each energy had a search for lower electronic states. rev-vdW-DF2's also tested for a magnet, and the other methods have spin only where it found one. Free molecules and solids were relaxed in rev-vdW-DF2 too, in cells and meshes of their own, and each method has one cutoff for them and the slab. Atoms count as bonded within 1.22 times the sum of their covalent radii plus 0.1 Å, and hollows of different stacking aren't told apart. Wavenumbers are with the slab held still, so by the reduced mass the stretch of a bond to one of its atoms is too low, by up to about half where that atom is much the lighter.", "search": "The learned potential PET-MAD relaxed 112 starts, which were made by docking it at random sites. It then tried 96 changes to the lowest. Another learned potential relaxed 144 more starts. DFT relaxed 5 of the proposed structures.", "known_errors": ["Against 9 binding energies of H, O and small molecules on Ru, Rh and Ir, derived from measurements, the mean absolute error was 0.33 eV (29% of the mean size) in rev-vdW-DF2, 0.49 (43%) in r²SCAN+rVV10, 0.33 (29%) in optB88-vdW and 0.29 (25%) in RPBE. In rev-vdW-DF2, all of them were too strong. RPBE's error is mostly that of NH₃ and two alkanes, which it binds too weakly or not at all. In rev-vdW-DF2, 7 differences between them of over 0.2 eV (0.61 on average) were 25% off, and 100% had the right sign. So rev-vdW-DF2 missed our pass mark (0.2 eV and 25%, with differences under 50% off and 85% right in sign). Trends between faces are barely tested. No measured case had a halogen, a precursor or a large ligand, or was on Mo or a compound.", "A random 75 early fragments were searched again, about three times as hard and from another seed. In rev-vdW-DF2 that found a state over 0.1 eV lower (3% of a mean formation energy) in 6 of them, by at most 0.8 eV. The larger ones among them had had about 50 to 65 starts on PET-MAD, where later ones have 112."], "adsorption_energy_eV": {"reaction": "cyclo[CH2CH2CH2CH2CH2CH2](g) → cyclo[CH2CH2CH2CH2CH2CH2]*", "rev-vdW-DF2": -0.67, "r²SCAN+rVV10": -0.71, "optB88-vdW": -0.75, "RPBE": 0.22, "range": "0.97 eV, 165% of their mean size (0.08 eV without RPBE)", "signs": "differ, but only by RPBE's"}, "formation_energy_eV": {"reaction": "6 CH4(g) → cyclo[CH2CH2CH2CH2CH2CH2]* + 6 H2(g)", "rev-vdW-DF2": 3.15, "r²SCAN+rVV10": 3.63, "optB88-vdW": 3.08, "RPBE": 4.93, "range": "1.85 eV, 50% of their mean size (0.55 eV without RPBE)", "signs": "agree"}, "desorption": {"about": "Whole, by detailed balance with an ideal gas, assuming that every collision sticks with no barrier, on 15 sites a nm². It may react sooner. The adsorbate's atoms vibrate harmonically on a rigid slab, with imaginary modes and those under 50 cm⁻¹ raised to that, which understates the entropy of what is loosely bound.", "°C": [200, 300, 400], "rev-vdW-DF2_zero_point_change_on_adsorbing_eV": -0.01, "free_energy_of_adsorption_at_10_Pa_eV": {"rev-vdW-DF2": [0.47, 0.7, 0.93], "r²SCAN+rVV10": [0.43, 0.66, 0.88], "optB88-vdW": [0.39, 0.62, 0.84]}, "log10_rate_constant_per_s": {"rev-vdW-DF2": [9.0, 10.1, 10.8], "r²SCAN+rVV10": [8.5, 9.7, 10.5], "optB88-vdW": [8.1, 9.3, 10.2], "range": [0.9, 0.8, 0.6]}, "unbound_at_this_structure_or_too_weakly_bound_for_a_rate_in": ["RPBE"]}, "in_rev-vdW-DF2": {"bonded": "H to 1 Mo", "bonds_to_the_slab_Å": {"H5–Mo(s)": [2.09]}, "own_bonds_Å": {"C1–C4": 1.53, "C4–C7": 1.53, "C7–C10": 1.53, "C10–C13": 1.53, "C1–C16": 1.53, "C13–C16": 1.53}, "bader_charge_e": -0.03, "bader_charges_e": {"C1": 0.04, "C4": 0.04, "C7": 0.04, "C10": 0.04, "C13": 0.05, "C16": 0.04}, "work_function_eV": {"clean": 4.45, "with_it": 4.07}, "d_band_centre_of_the_bonded_atoms_when_clean_eV": -0.11, "largest_move_of_a_slab_atom_Å": 0.02, "wavenumbers_cm-1": "30 36 54 71 95 100 246 249 382 423 436 531 763 789 792 851 854 864 910 994 1012 1016 1022 1072 1092 1146 1168 1243 1248 1251 1281 1307 1321 1323 1339 1340 1366 1420 1426 1427 1433 1445 2554 2875 2880 2907 2910 2914 2949 2949 2960 2960 2962 2978", "poses_and_their_eV_above_it_on_the_structures_mesh": [["H to 1 Mo", 0.0], ["H to 1 Mo", 0.11]], "structure_Å": "C1 0.00 0.00 3.68; H2 0.19 -0.93 3.10; H3 0.46 -0.14 4.67; C4 0.68 1.19 3.00; H5 0.20 1.27 1.97; H6 1.76 1.02 2.87; C7 0.40 2.51 3.70; H8 0.88 2.48 4.70; H9 0.86 3.34 3.15; C10 -1.11 2.74 3.86; H11 -1.29 3.68 4.41; H12 -1.56 2.88 2.86; C13 -1.79 1.56 4.55; H14 -2.88 1.73 4.61; H15 -1.43 1.49 5.60; C16 -1.50 0.24 3.83; H17 -1.97 -0.60 4.36; H18 -1.97 0.27 2.83; Mo(s) 0.57 1.23 -0.09"}, "run_times": ["a search for a fragment's poses with the learned potential PET-MAD (102 atoms): 848 s on 16 vCPUs (Intel Xeon).", "relaxations with a learned potential, and not DFT (102 atoms): 20 s on one shared H100.", "rev-vdW-DF2 relaxation of a slab, 6 runs (84 to 102 atoms): 23 to 1,107 s each on 16 vCPUs (AMD EPYC, Intel Xeon).", "rev-vdW-DF2 single point on a slab, with a search for lower electronic states, 3 runs (84 to 102 atoms): 55 to 389 s each on 16 vCPUs (AMD EPYC, Intel Xeon).", "r²SCAN+rVV10 single point on a slab, with a search for lower electronic states, 2 runs (84 to 102 atoms): 172 to 185 s each on 16 vCPUs (AMD EPYC, Intel Xeon).", "optB88-vdW single point on a slab, with a search for lower electronic states, 2 runs (84 to 102 atoms): 57 to 155 s each on 16 vCPUs (Intel Xeon).", "RPBE single point on a slab, with a search for lower electronic states, 2 runs (84 to 102 atoms): 73 to 76 s each on 16 vCPUs (Intel Xeon).", "rev-vdW-DF2 force constants of an adsorbate by finite differences in the DFT code, 3 runs (102 atoms): 543 to 1,010 s each on 16 vCPUs (AMD EPYC, Intel Xeon)."]}